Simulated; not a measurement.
{"formula": "C12H16N2O", "space_group": "P-1", "property": "relaxed structure and formation energy", "method": {"name": "r²SCAN+rVV10", "program": "dft", "known_error": "On molecular and organic crystals with hydrogen in our tests, none with a Hubbard U, it put 14 formation energies 0.1 eV per atom below their measured enthalpies, and made volumes 5% too small, on average. Its competing phases and elements may have used any of our builds. Put on one zero, their energies agreed within 0.13 meV per atom in nine of ten, but about one magnetic run in fifty ended in another state."}, "notes": ["The hull is built from a list of measured and predicted phases of these elements, in the same method. Most of those were relaxed by a learned potential and then loosely by DFT, which in a few left the potential's cell as it was.", "The formation energy leaves out zero-point energy, which matters with so much hydrogen, and in our tests those of compounds rich in N–H bonds lay 0.06 to 0.19 eV per atom below their measured enthalpies.", "The cohesive energy is relative to free atoms, and not to free molecules.", "An organic compound can lie far above the hull and still keep, since its bonds change only over high barriers.", "The groups are judged by their atoms' distances, and leave out bonds to metals.", "A label such as C1 counts that element's sites, in the structure's order.", "The formation energy is relative to graphite, H₂ molecules, O₂ molecules and N₂ molecules.", "Our list of phases has no other structure of this formula, so none was compared.", "In a crystal of molecules, the gap in r²SCAN+rVV10 was typically 35 to 45% narrower than by G₀W₀ in our tests."], "values": {"formation_energy_eV_per_atom": -0.104, "energy_above_hull_meV_per_atom": 179, "cohesive_energy_eV_per_atom": 4.7, "band_gap_eV": 2.9, "gap_is_direct": false, "least_direct_gap_eV": 2.94, "density_g_per_cm3": 1.27, "volume_Å3_per_atom": 8.61, "magnetic_order": "none", "covalent_groups_of_non_metals_per_formula_unit": {"C12H16N2O": 1}, "dimensions_of_bonding": 0, "is_polar": false, "nearest_neighbours_Å": {"H–N": 1.03, "C–H": 1.08, "C–O": 1.25, "C–N": 1.34, "N–N": 1.39}, "neighbours": {"C1 and C7": "3 H at 1.09 Å and 1 C at 1.49 to 1.51 Å", "C2, C3, C8, C9, C10 and C12": "1 H at 1.08 to 1.09 Å and 2 C at 1.39 to 1.42 Å (C–C–C 119 to 124°)", "C4": "3 H (2 at 1.09 and 1 at 1.10 Å) and 1 N at 1.46 Å", "C5 and C6": "1 N at 1.34 to 1.39 Å and 2 C at 1.39 to 1.49 Å", "C11": "1 O at 1.25 Å and 2 C at 1.42 and 1.51 Å", "H1, H2, H3, H4, H5, H6, H7, H8, H9, H10, H12, H13, H14, H15 and H16": "1 C at 1.08 to 1.10 Å", "H11": "1 N at 1.03 Å, facing 1 O at 1.90 Å (N–H···O 129°)", "O": "1 C at 1.25 Å", "N1": "1 N at 1.39 Å and 2 C at 1.39 and 1.46 Å", "N2": "1 H at 1.03 Å, 1 C at 1.34 Å and 1 N at 1.39 Å (C–N–N 120°)"}, "lowest_mixture_of_other_formulas": [{"formula": "CH4", "space_group": "I-43m", "share_of_atoms": 0.323, "formation_energy_eV_per_atom": -0.258, "structure_is_from": "the Materials Project"}, {"formula": "C", "share_of_atoms": 0.323}, {"formula": "NH3·H2O", "space_group": "Pbca", "share_of_atoms": 0.226, "formation_energy_eV_per_atom": -0.675}, {"formula": "NH3", "space_group": "P2_13", "share_of_atoms": 0.129, "formation_energy_eV_per_atom": -0.365, "structure_is_from": "the Materials Project"}], "energy_above_that_mixture_meV_per_atom": 179}, "structure": {"cell": {"a": 5.443, "b": 10.053, "c": 10.087, "alpha": 82.5, "beta": 77.35, "gamma": 88.14}, "sites": [["C", "2i", 0.0183, 0.3373, 0.3172], ["C", "2i", -0.0101, 0.2809, 0.809], ["C", "2i", 0.0672, 0.3438, 0.9073], ["C", "2i", 0.1422, 0.8725, 0.3835], ["C", "2i", 0.1366, 0.2887, 0.6752], ["C", "2i", 0.2264, 0.242, 0.3372], ["C", "2i", 0.2754, 0.9552, 0.8883], ["C", "2i", 0.2909, 0.4158, 0.8758], ["C", "2i", 0.3607, 0.3629, 0.6432], ["C", "2i", 0.3903, 0.1965, 0.2264], ["C", "2i", 0.4232, 0.9037, 0.7606], ["C", "2i", 0.4354, 0.425, 0.7427], ["H", "2i", -0.0041, 0.4135, 0.3867], ["H", "2i", -0.0501, 0.3355, 1.01], ["H", "2i", 0.0523, 0.3858, 0.212], ["H", "2i", 0.0857, 0.9598, 0.3198], ["H", "2i", 0.0769, 0.9295, 0.9019], ["H", "2i", 0.1842, 0.7747, 0.1637], ["H", "2i", 0.1607, 0.7164, 0.6609], ["H", "2i", 0.1822, 0.9037, 0.4759], ["H", "2i", 0.3138, 0.8283, 0.3289], ["H", "2i", 0.2849, 0.0647, 0.875], ["H", "2i", 0.3733, 0.1252, 0.4822], ["H", "2i", 0.3408, 0.9148, 0.9801], ["H", "2i", 0.3641, 0.2354, 0.1251], ["H", "2i", 0.3501, 0.465, 0.9529], ["H", "2i", 0.3898, 0.5193, 0.2841], ["H", "2i", 0.4766, 0.3704, 0.5404], ["O", "2i", 0.3763, 0.9523, 0.6479], ["N", "2i", 0.056, 0.2283, 0.5757], ["N", "2i", 0.2455, 0.1996, 0.4662]], "relaxed_in": "r²SCAN+rVV10", "before_relaxation": {"source": "a measured one from the Crystallography Open Database", "space_group": "P-1", "cell": {"a": 5.619, "b": 10.224, "c": 10.235, "alpha": 84.13, "beta": 77.87, "gamma": 86.85}, "sites": [["C", "2i", 0.0107, 0.335, 0.3304], ["C", "2i", 0.0207, 0.2892, 0.8087], ["C", "2i", 0.1086, 0.3557, 0.899], ["C", "2i", 0.1315, 0.8712, 0.3717], ["C", "2i", 0.147, 0.2899, 0.6762], ["C", "2i", 0.2144, 0.2377, 0.3468], ["C", "2i", 0.2777, 0.9411, 0.884], ["C", "2i", 0.3204, 0.4226, 0.8606], ["C", "2i", 0.3606, 0.3594, 0.6371], ["C", "2i", 0.3763, 0.1958, 0.237], ["C", "2i", 0.4332, 0.8998, 0.7549], ["C", "2i", 0.4448, 0.4245, 0.7298], ["H", "2i", 0.0031, 0.4029, 0.3923], ["H", "2i", 0.0206, 0.3549, 0.9891], ["H", "2i", 0.0397, 0.3759, 0.2379], ["H", "2i", 0.0639, 0.9458, 0.3215], ["H", "2i", 0.1112, 0.9121, 0.8929], ["H", "2i", 0.1262, 0.757, 0.1628], ["H", "2i", 0.1438, 0.7104, 0.6495], ["H", "2i", 0.1814, 0.9016, 0.4493], ["H", "2i", 0.2732, 0.8325, 0.3134], ["H", "2i", 0.2757, 0.0371, 0.8829], ["H", "2i", 0.341, 0.1306, 0.485], ["H", "2i", 0.3453, 0.9009, 0.96], ["H", "2i", 0.3593, 0.2334, 0.1505], ["H", "2i", 0.3803, 0.4671, 0.9235], ["H", "2i", 0.4089, 0.5288, 0.2977], ["H", "2i", 0.4486, 0.3621, 0.5469], ["O", "2i", 0.3888, 0.9517, 0.647], ["N", "2i", 0.0531, 0.2277, 0.5823], ["N", "2i", 0.2301, 0.1921, 0.4722]]}}, "measured": ["Measured at 173 K: a = 5.619 Å, b = 10.224 Å, c = 10.235 Å, α = 84.13°, β = 77.87° and γ = 86.85° (Gaona et al., Dalton transactions, 2015; COD 7034178). The relaxed volume is 6.6% smaller. In the measured cell, the relaxed fractional coordinates put every atom but H within 0.27 Å of its measured place, and every H within 0.46 Å. A measured place of H is often rough, above all where it was found with X-rays, which hardly see H and put it too near the atom that it is bonded to."], "notes_on_the_results": {"notes": ["DFT reaches this structure both by itself and after a learned potential has taken the relaxation's first steps. No distortion of lower symmetry was looked for, except any that an order of spins or orbitals brings, so the crystal may be unstable against one.", "Its volume ends 7% smaller than in the measured structure from which it began. The calculation leaves out thermal and zero-point expansion.", "The strongest bonds, judged by their lengths, form separate C₁₂H₁₆ON₂ groups, and the shortest contact between those is H–H at 2.20 Å. Between atoms other than H it is O–O at 3.04 Å.", "No moments survive from a start with parallel spins.", "The band gap is indirect, from the zone-boundary point k = (0.5, 0, 0.5) to the zone-boundary point k = (0.5, 0.5, 0). The least direct gap lies at the zone-boundary point k = (0.5, 0.5, 0). Here k is in the reciprocal axes of the conventional cell."]}, "run_times": {"relaxation_and_ground_state": ["The learned potential PET-MAD, first guess at the structure, which DFT may not use (62 atoms): 47 s on 4 vCPUs (AMD EPYC).", "r²SCAN+rVV10 single point, 2 runs (62 atoms, 16 k-points, spin-polarised): 12 to 15 s each on 16 vCPUs (AMD EPYC).", "r²SCAN+rVV10 relaxation, 5 runs (62 atoms): from 11 s (20 k-points, 2 steps) to 27 s (16 k-points, 13 steps) on 16 vCPUs (AMD EPYC), summing to 99 s.", "r²SCAN+rVV10 single point with band energies, 2 runs (62 atoms, 20 k-points): 18 s (bands at 45 k-points) and 28 s (bands at 93 k-points) on 16 vCPUs (AMD EPYC).", "Together these used 49 vCPU-minutes."]}}